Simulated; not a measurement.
{"formula": "TiMn2", "space_group": "P6_3/mmc", "property": "orbital make-up of the electronic states", "method": {"name": "r²SCAN, with Löwdin's projections of the states", "program": "our DFT code", "known_error": "In our tests on 61 crystals, our DFT code and VASP agreed within 0.05 eV on a centre and 1 point on a share nine times in ten, but another choice of orbitals often changes a share by 10 to 60% of itself, and typically moves a centre by 0.1 eV, or by 0.3 for an early metal's d and 0.7 for a metal's p."}, "notes": ["Our DFT code projects the states on free atoms' orbitals, made orthogonal by Löwdin's method, and our own script averages over energy, so counts and shares are approximate.", "A shell's centre is the mean energy of the middle 80% of its filled states, over all its element's atoms, and its marks are the means around their 10% and 90% points. Its count includes its share of the bonds, so a formally empty shell has one too.", "Energies are from the Fermi level, and states are counted down to −12 eV, or −17 for Ti 3d. A shell may have gaps between its marks, so its centre is a mean and needn't be a level. Weight in a distant band can pull a mark far out, and the centre too.", "Densities of states are of both spins, and are converged to about 5%, except beside narrow peaks and in dips. Those at the Fermi level are averaged over about 0.1 eV, so beside a steep edge they take in its tail.", "The rest of the states lies in shells that aren't named, such as most elements' outer s, or in no orbital, as between the atoms. Most metals' empty p shells aren't projected on, so their neighbours' counts and shares take in part of that weight.", "The remaining notes are on the crystal's structure and ground state.", "r²SCAN can give a metal moments that are too large, or that the real one lacks, and can choose the wrong order."], "caution": "The crystal's structure or ground state is in some doubt; see the notes after the results.", "structure": {"cell": {"a": 4.985, "c": 7.91}, "sites": [["Ti", "4f", "1/3", "2/3", 0.0695], ["Mn", "2a", 0, 0, 0], ["Mn", "6h", 0.8277, 0.6554, 0.25]], "relaxed_in": "r²SCAN", "starting_structure": "a calculated one from the Materials Project"}, "values": {"filled_shells": {"Ti 3d": {"electrons_per_atom": 2.9, "centre_eV": -1.46, "lower_mark_eV": -3.7, "upper_mark_eV": -0.4}, "Mn 3d": {"electrons_per_atom": 5.7, "centre_eV": -2.71, "lower_mark_eV": -4.0, "upper_mark_eV": -0.8}}, "states_at_the_fermi_level_per_eV_per_atom": 0.56, "mean_states_per_eV_per_atom_in_ranges_from_the_fermi_level": {"−1.5 to 0 eV": 1.08, "−0.3 to 0 eV": 0.65, "0 to 0.3 eV": 0.44, "0 to 1.5 eV": 1.18}, "shares_at_the_fermi_level_percent": {"Mn 3d": 44, "Ti 3d": 37, "the rest": 20}, "states_at_the_fermi_level_per_eV_per_atom_of_its_element": {"Ti 3d": 0.61, "Mn 3d": 0.37}}, "ground_state": {"method": "r²SCAN", "program": "our DFT code", "energy_above_hull_meV_per_atom": 0, "magnetic_order": "antiferromagnetic"}, "notes_on_the_results": {"notes": ["Within 1.5 eV of the Fermi level the density of states, per eV and atom and averaged over about 0.1 eV, is highest (1.88) at −0.70 eV. It stays above half of that from −1.08 to −0.38 eV. Within 1.5 eV of the Fermi level it is lowest (0.40) at +0.20 eV.", "The remaining notes are on the crystal's structure and ground state.", "In its magnetic order, a distortion strains the crystal by up to 1.7% and shifts atoms by up to 0.09 Å, which is averaged out in the structure that is given."]}, "run_times": {"this_property": ["Our DFT code, r²SCAN single point with density of states (24 atoms, 175 k-points, 936-point k-mesh for the density of states, spin-polarised): 3.5 min on 16 vCPUs (AMD EPYC)."]}}